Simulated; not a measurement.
{"material": "amorphous Zr₄₄Ge₃₇Hf₁₉ oxide", "family": "optical oxide films and glasses", "design": {"base": "Zr", "second": "Hf", "second_percent": 19, "third": "Ge", "third_percent": 37, "fourth": null, "fourth_percent": 0}, "nominal_atomic_percent": {"Ge": 12.33, "Hf": 6.33, "O": 66.67, "Zr": 14.67}, "method": "One cell of this glass, which learned potentials quenched from the melt and DFT then relaxed. One cell's values scatter about the glass's. Springs kept the hot anions from pairing. So fast a quench leaves more disorder than a real glass has, and the composition may really crystallise or unmix. VASP then calculated the cells in r²SCAN+rVV10 at one k-point, without spin. A cell counts as relaxed if no force is over 0.15 eV/Å. A learned potential proposes how the ions follow a strain or a field, and directions in which it slides are pinned. That can leave one cell's modulus a fifth too high. The moduli are Voigt's averages, an upper bound. Neighbours are counted within 1.32 times the cation's usual distance to its three nearest anions, and their means are over the cations. The mean bond length averages each kind of bond's median. The formation energy is from the elements' crystals and molecules, whose runs had their own cutoff and k-meshes, with no correction. The electrons' responses are plain r²SCAN's. The spectrum is of independent electrons on a finer mesh, with the empty bands raised by HSE06's shift. Tauc's line is fitted where α is 30,000 to 200,000 per cm, and no gap is given where it ends well below the cells' lowest transitions. The index is at 633 nm, from ε∞ in a finite field, with that spectrum's dispersion.", "check_against_measurements": {"summary": "Against measurements on dense films and bulk glasses of oxides and oxynitrides, this method's mean error, and its root-mean-square error in a change, were: density 1% low and 5% (45 cases); Young's modulus 18% low and 21% (29 cases); index 1% high and 3% (34 cases); dielectric constant κ 3% low and 37% (76 cases); Tauc gap 13% low and 23% (31 cases, and 1 with no value). Over amorphous materials of all sorts, they were 1% high and 2% for 50 bond lengths, and 1% high and 13% for 53 coordination numbers. No formation energy or thermal conductivity was compared.", "properties": {"density": {"bar": "met", "least_change_taken_as_resolved": "12%"}, "Young's modulus": {"bar": "missed, with an error in a change of 21% (23% among films), against a bar of 11% and 64% for predicting no change", "least_change_taken_as_resolved": "26%"}, "refractive index": {"bar": "missed, with an error in a change of 4.1% among films, against a bar of 3.5% and 19% for predicting no change", "least_change_taken_as_resolved": "7%"}, "dielectric constant κ": {"bar": "missed, with an error in a change of 37% (45% among films), against a bar of 15% and 90% for predicting no change", "least_change_taken_as_resolved": "57%"}, "Tauc gap": {"bar": "missed, with an error in a change of 23%, against a bar of 9% and 39% for predicting no change", "least_change_taken_as_resolved": "26%"}, "mean bond length": {"bar": "missed, with an error in a change of 2.7% among films, against a bar of 2% and 22% for predicting no change", "least_change_taken_as_resolved": "4%"}, "mean coordination number": {"bar": "missed, with an error in a change of 13% (15% among films), against a bar of 10% and 69% for predicting no change", "least_change_taken_as_resolved": "17%"}}}, "known_limit": "In the comparison with measurements, five of nine films with much La or Zr had a calculated κ of 1.6 to 1.8 times the measured one, though two of LaLuO₃ had a third too little. So a rise in κ that comes from adding either may not be real.", "atoms_in_the_cell": {"Ge": 13, "Hf": 6, "O": 68, "Zr": 15}, "density_g_per_cm3": 5.611, "youngs_modulus_gpa": 106.683, "mean_coordination": 5.618, "mean_bond_length_angstrom": 2.022, "formation_energy_ev_per_atom": -2.922, "bulk_modulus_gpa": 92.96, "shear_modulus_gpa": 40.758, "failures": [], "structure_from_the_learned_potential": {"cubic_cell_side_angstrom": 11.026, "positions_angstrom": {"Ge": [[5.122, 8.984, 9.357], [5.362, 3.657, 0.329], [2.329, 9.22, 5.421], [4.804, 0.152, 4.078], [0.587, 2.423, 5.361], [8.393, 2.124, 3.061], [5.412, 2.714, 3.283], [0.898, 5.413, 5.344], [7.768, 5.61, 7.93], [10.571, 4.237, 1.757], [3.995, 5.865, 4.476], [10.248, 4.161, 9.683], [9.796, 0.535, 0.737]], "Hf": [[5.532, 8.745, 6.17], [9.523, 8.653, 1.768], [7.832, 0.111, 6.068], [2.211, 4.578, 11.008], [6.556, 7.954, 2.842], [10.603, 10.724, 4.206]], "O": [[4.999, 7.844, 8.007], [10.621, 1.45, 10.626], [0.556, 1.434, 3.953], [0.427, 5.458, 10.297], [5.563, 2.58, 9.972], [10.913, 4.031, 5.099], [0.986, 3.514, 1.143], [10.936, 10.305, 8.86], [4.21, 6.987, 5.822], [6.801, 6.177, 9.281], [4.833, 0.287, 0.201], [4.542, 3.094, 1.82], [2.15, 7.976, 4.284], [4.36, 5.082, 0.118], [2.413, 10.721, 10.608], [8.747, 0.485, 7.938], [5.282, 9.259, 1.828], [9.72, 3.182, 2.844], [2.462, 8.674, 7.092], [4.064, 8.293, 10.554], [6.969, 4.063, 7.541], [2.271, 5.449, 4.152], [3.392, 0.039, 3.024], [9.405, 8.176, 8.845], [10.879, 5.777, 2.49], [2.898, 2.878, 10.097], [4.116, 4.732, 7.118], [8.763, 0.93, 4.312], [7.088, 3.162, 3.599], [1.894, 0.97, 8.381], [6.362, 6.811, 1.144], [5.917, 0.907, 2.728], [2.758, 5.344, 9.162], [4.725, 1.865, 4.731], [9.068, 7.222, 0.377], [9.149, 2.859, 9.003], [8.272, 1.257, 1.483], [4.723, 6.742, 3.121], [2.082, 2.9, 6.115], [8.481, 7.282, 3.107], [7.345, 0.606, 10.08], [10.46, 10.722, 2.119], [9.075, 10.042, 0.091], [2.783, 8.371, 1.791], [9.466, 4.308, 0.316], [4.2, 2.235, 7.762], [0.306, 8.166, 0.862], [9.24, 5.495, 9.018], [4.243, 10.339, 8.626], [8.186, 6.52, 6.543], [10.658, 8.676, 3.467], [1.558, 7.859, 9.215], [7.024, 9.615, 7.319], [0.54, 3.365, 8.767], [1.033, 10.319, 5.493], [6.708, 1.65, 6.847], [9.176, 9.65, 5.447], [2.415, 5.999, 1.393], [3.989, 9.909, 5.3], [6.224, 10.493, 4.975], [6.649, 9.214, 10.165], [1.632, 5.57, 6.916], [10.577, 1.552, 6.483], [10.8, 6.731, 5.257], [6.987, 4.071, 0.684], [6.704, 7.898, 4.859], [7.709, 9.553, 2.239], [4.922, 4.321, 4.515]], "Zr": [[5.291, 3.281, 6.44], [1.231, 7.284, 2.62], [8.4, 9.808, 9.073], [1.83, 9.885, 8.804], [2.536, 3.564, 7.954], [3.096, 6.714, 7.771], [3.44, 10.145, 1.259], [7.355, 2.094, 8.763], [7.72, 5.823, 11.01], [10.833, 1.307, 8.491], [3.809, 1.168, 9.602], [4.196, 6.974, 1.071], [10.805, 7.379, 10.053], [6.685, 10.793, 0.892], [9.067, 7.62, 5.046]]}}, "structure_relaxed_by_dft": {"cubic_cell_side_angstrom": 10.978, "positions_angstrom": {"Ge": [[5.134, 8.944, 9.312], [5.33, 3.62, 0.321], [2.336, 9.178, 5.41], [4.777, 0.151, 4.065], [0.614, 2.417, 5.286], [8.306, 2.126, 3.042], [5.33, 2.732, 3.268], [0.883, 5.392, 5.349], [7.761, 5.578, 7.92], [10.529, 4.203, 1.787], [3.953, 5.867, 4.451], [10.213, 4.116, 9.665], [9.765, 0.56, 0.718]], "Hf": [[5.522, 8.703, 6.162], [9.493, 8.638, 1.753], [7.802, 0.123, 6.02], [2.227, 4.527, 0.034], [6.536, 7.951, 2.846], [10.571, 10.697, 4.197]], "O": [[5.037, 7.776, 7.982], [10.585, 1.48, 10.55], [0.597, 1.431, 3.87], [0.446, 5.379, 10.315], [5.548, 2.572, 9.9], [10.84, 4.015, 5.1], [0.996, 3.463, 1.2], [10.825, 10.268, 8.797], [4.203, 6.967, 5.808], [6.782, 6.071, 9.298], [4.801, 0.297, 0.178], [4.446, 3.084, 1.795], [2.185, 7.938, 4.261], [4.367, 5.072, 0.105], [2.382, 10.664, 10.53], [8.708, 0.519, 7.874], [5.242, 9.216, 1.804], [9.646, 3.182, 2.878], [2.464, 8.607, 7.077], [4.03, 8.259, 10.474], [6.955, 4.043, 7.49], [2.239, 5.42, 4.14], [3.347, 0.026, 3.031], [9.353, 8.113, 8.772], [10.818, 5.749, 2.515], [2.88, 2.846, 10.054], [4.112, 4.734, 7.106], [8.71, 0.923, 4.278], [7.012, 3.158, 3.625], [1.87, 0.952, 8.305], [6.337, 6.783, 1.172], [5.873, 0.927, 2.705], [2.727, 5.31, 9.159], [4.668, 1.857, 4.72], [9.004, 7.203, 0.37], [9.093, 2.868, 8.95], [8.226, 1.27, 1.455], [4.703, 6.749, 3.118], [2.097, 2.903, 6.058], [8.46, 7.285, 3.088], [7.334, 0.604, 10.027], [10.424, 10.695, 2.103], [9.062, 10.001, 0.082], [2.756, 8.347, 1.757], [9.418, 4.266, 0.344], [4.175, 2.222, 7.71], [0.297, 8.09, 0.859], [9.271, 5.496, 8.975], [4.27, 10.288, 8.539], [8.153, 6.499, 6.533], [10.634, 8.669, 3.459], [1.501, 7.829, 9.193], [7.014, 9.584, 7.29], [0.532, 3.346, 8.682], [1.042, 10.283, 5.497], [6.66, 1.646, 6.778], [9.164, 9.627, 5.452], [2.433, 5.959, 1.427], [3.988, 9.876, 5.308], [6.224, 10.423, 4.912], [6.654, 9.169, 10.142], [1.628, 5.539, 6.918], [10.538, 1.498, 6.372], [10.775, 6.737, 5.252], [6.941, 4.008, 0.775], [6.701, 7.858, 4.859], [7.676, 9.541, 2.225], [4.862, 4.307, 4.477]], "Zr": [[5.268, 3.269, 6.388], [1.226, 7.252, 2.613], [8.402, 9.771, 9.011], [1.774, 9.826, 8.75], [2.523, 3.558, 7.918], [3.124, 6.661, 7.766], [3.401, 10.123, 1.249], [7.309, 2.084, 8.697], [7.683, 5.763, 0.057], [10.759, 1.317, 8.395], [3.783, 1.141, 9.52], [4.19, 6.964, 1.063], [10.718, 7.274, 9.997], [6.656, 10.759, 0.871], [9.027, 7.608, 5.04]]}}, "run_times": ["melt and quench on the learned potential PET-MAD-S 1.6 (with VASP's single points, to correct its pressure), 6 runs (99 to 102 atoms): 3,666 to 9,493 s each on 4 vCPUs (AMD EPYC, Intel Xeon).", "r²SCAN+rVV10 relaxation in VASP, 6 runs (99 to 102 atoms): 424 to 1,247 s each on 16 vCPUs (AMD EPYC, Intel Xeon).", "r²SCAN response to a field in VASP, 4 runs (99 to 102 atoms): 1,141 to 6,872 s each on 16 vCPUs (AMD EPYC, Intel Xeon).", "r²SCAN+rVV10 force constants in VASP, 4 runs (99 to 102 atoms): 877 to 1,560 s each on 16 vCPUs (AMD EPYC, Intel Xeon).", "r²SCAN+rVV10 elastic constants in VASP, 6 runs (99 to 102 atoms): 1,392 to 6,627 s each on 16 vCPUs (AMD EPYC, Intel Xeon).", "HSE06 levels in VASP, 4 runs (99 to 102 atoms): 247 to 586 s each on 16 vCPUs (AMD EPYC, Intel Xeon).", "r²SCAN optical spectrum in VASP, 4 runs (99 to 102 atoms): 805 to 1,052 s each on 16 vCPUs (AMD EPYC)."]}